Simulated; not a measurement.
{"formula": "MnPt3Cu", "space_group": "Cmcm", "property": "relaxed structure and formation energy", "method": {"name": "r²SCAN", "program": "our DFT code", "known_error": "On magnetic metals in our tests, it missed measured formation enthalpies by 0.08 eV per atom and volumes by 2% on average. Its competing phases and elements may have used any of our builds. Put on one zero, their energies agreed within 0.13 meV per atom in nine of ten, but about one magnetic run in fifty ended in another state."}, "notes": ["A learned potential took the relaxation's first steps, and DFT finished it. No distortion of lower symmetry was looked for, except any that an order of spins or orbitals brings, so the crystal may be unstable against one.", "The values with spin–orbit coupling rest on a further run, with no atom moved and the spins started along c. All the others leave it out. In our tests on six compounds, our DFT code and VASP differed by 0.01 eV per atom on average in the coupling's effect on the formation energy.", "The hull is built from a list of measured and predicted phases of these elements, in the same method. Most of those were relaxed by a learned potential and then loosely by DFT, which in a few left the potential's cell as it was.", "In our tests the cohesive energies of 22 transition metals missed by 0.4 eV per atom on average, and a compound carries its elements' errors in proportion.", "The states at the Fermi level are averaged over about 0.1 eV.", "A label such as Pt1 counts that element's sites, in the structure's order.", "The formation energy is relative to antiferromagnetic δ-Mn (lower in r²SCAN than its usual form), fcc Pt and fcc Cu.", "Our list of phases has no other structure of this formula, so none was compared.", "r²SCAN can give a metal moments that are too large, or that the real one lacks, and can choose the wrong order."], "caution": "Some of these results are doubtful; see the notes after them.", "values": {"formation_energy_eV_per_atom": -0.409, "energy_above_hull_meV_per_atom": 32, "cohesive_energy_eV_per_atom": 5.24, "band_gap_eV": 0.0, "states_at_fermi_level_per_eV_per_atom": 0.48, "unenhanced_sommerfeld_coefficient_mJ_per_K2_per_mol_of_atoms": 1.13, "density_g_per_cm3": 16.36, "volume_Å3_per_atom": 14.29, "magnetic_order": "antiferromagnetic", "kind_of_order_is_decided_in_this_method": true, "net_moment_μB_per_formula_unit": 0.0, "formation_energy_with_spin_orbit_eV_per_atom": -0.39, "band_gap_with_spin_orbit_eV": 0.0, "states_at_fermi_level_with_spin_orbit_per_eV_per_atom": 0.49, "dimensions_of_bonding": 3, "is_polar": false, "nearest_neighbours_Å": {"Mn–Pt": 2.65, "Pt–Cu": 2.65}, "neighbours": {"Mn": "8 Pt (2 at 2.65 and 6 at 2.68 Å) and 4 Cu at 2.76 Å [cuboctahedron]", "Pt1": "2 Cu at 2.67 Å, 2 Mn at 2.68 Å and 8 Pt (4 at 2.76, 2 at 2.82 and 2 at 2.84 Å) [cuboctahedron]", "Pt2": "4 Mn at 2.68 Å, 4 Cu (2 at 2.68 and 2 at 2.69 Å) and 4 Pt at 2.76 Å [cuboctahedron]", "Pt3": "2 Mn at 2.65 Å, 2 Cu at 2.65 Å and 8 Pt (4 at 2.76, 2 at 2.84 and 2 at 2.86 Å) [cuboctahedron]", "Cu": "8 Pt at 2.65 to 2.69 Å and 4 Mn at 2.76 Å [cuboctahedron]"}, "shortest_distances_of_other_pairs_Å": {"Mn–Mn": 3.9, "Cu–Cu": 3.9}, "lowest_mixture_of_other_formulas": [{"formula": "Mn2Pt5Cu", "space_group": "I4/mmm", "share_of_atoms": 0.8, "formation_energy_eV_per_atom": -0.505, "structure_is_by_analogy": true}, {"formula": "PtCu", "space_group": "R-3m", "share_of_atoms": 0.2, "formation_energy_eV_per_atom": -0.184, "structure_is_from": "the Materials Project"}], "energy_above_that_mixture_meV_per_atom": 32}, "structure": {"cell": {"a": 3.909, "b": 18.75, "c": 3.899}, "sites": [["Mn", "4c", 0, 0.1519, 0.25], ["Pt", "4c", 0, 0.5544, 0.25], ["Pt", "4c", 0, 0.7499, 0.25], ["Pt", "4c", 0, 0.9442, 0.25], ["Cu", "4c", 0, 0.3484, 0.25]], "relaxed_in": "r²SCAN", "before_relaxation": {"source": "a calculated one from the Alexandria database", "space_group": "Cmcm", "cell": {"a": 3.934, "b": 18.96, "c": 3.909}, "sites": [["Mn", "4c", 0, 0.1526, 0.25], ["Pt", "4c", 0, 0.5544, 0.25], ["Pt", "4c", 0, 0.7496, 0.25], ["Pt", "4c", 0, 0.9443, 0.25], ["Cu", "4c", 0, 0.3487, 0.25]]}}, "notes_on_the_results": {"notes": ["A non-collinear magnetic order, of which none was calculated, is likely to be lower."]}, "run_times": {"relaxation_and_ground_state": ["The learned potential PET-OMat, first guess at the structure, which DFT may not use (10 atoms): 8 s on 4 vCPUs (AMD EPYC).", "Our DFT code, r²SCAN single point, 4 runs (10 atoms, spin-polarised): from 14 s (64 k-points) to 33 s (270 k-points, light settings) on 4 vCPUs (AMD EPYC), summing to 97 s.", "Our DFT code, r²SCAN single point, 9 runs (spin-polarised): from 14 s to 51 s (both of those: 20 atoms, 120 k-points, light settings) on 16 vCPUs (AMD EPYC), summing to 3.5 min.", "Our DFT code, r²SCAN relaxation, 2 runs (spin-polarised): 18 s (10 atoms, 256 k-points, 6 steps) and 44 s (20 atoms, 140 k-points, 4 steps) on 16 vCPUs (AMD EPYC).", "Our DFT code, r²SCAN single point with band energies (20 atoms, 320 k-points, bands at 226 k-points, spin-polarised): 1.8 min on 16 vCPUs (AMD EPYC).", "Our DFT code, r²SCAN single point with density of states (20 atoms, 72 k-points, 576-point k-mesh for the density of states, spin-polarised): 47 s on 16 vCPUs (AMD EPYC).", "Our DFT code, r²SCAN+SOC single point with density of states (20 atoms, 72 k-points, 576-point k-mesh for the density of states): 2.4 min on 16 vCPUs (AMD EPYC).", "Together these used 2.7 vCPU-hours."]}}